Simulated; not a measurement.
{"formula": "K2TeOF4", "space_group": "Cmcm", "property": "Bader charges", "method": {"name": "r²SCAN, with Bader's analysis of the density", "program": "our DFT code", "known_error": "In our tests on over 100 crystals, our DFT code's and VASP's mean charges of an element differed by 0.01 e in the median, and by about 0.3 e at most, in perchlorates, where our DFT code's match a calculation with all the electrons."}, "notes": ["A Bader charge is not an oxidation state: in a salt it's usually smaller, and in an alloy it also counts how the atoms share the space.", "Our own script averages the atoms' charges, and gives any maximum of the density on a bond between two like atoms of a non-metal or metalloid to those atoms.", "The values leave out spin–orbit coupling.", "The remaining notes are on the crystal's structure and ground state.", "The gap of a halide in r²SCAN is typically 25 to 35% too narrow, by our tests."], "structure": {"cell": {"a": 6.257, "b": 13.48, "c": 6.638}, "sites": [["K", "4c", 0, 0.0616, 0.25], ["K", "4c", 0, 0.7463, 0.25], ["Te", "4c", 0, 0.3943, 0.25], ["O", "4c", 0, 0.2612, 0.25], ["F", "16h", 0.2401, 0.3892, 0.0346]], "relaxed_in": "r²SCAN", "starting_structure": "a calculated one from the Materials Project"}, "values": {"mean_charges_e": {"K": 0.91, "Te": 2.54, "O": -1.21, "F": -0.79}, "mean_basin_volumes_Å3": {"K": 19.7, "Te": 17.9, "O": 17.8, "F": 16.2}}, "ground_state": {"method": "r²SCAN", "program": "our DFT code", "energy_above_hull_meV_per_atom": 9, "magnetic_order": "none"}, "run_times": {"this_property": ["Our DFT code, r²SCAN single point with Bader charges (16 atoms, 144 k-points): 26 s on 4 vCPUs (AMD EPYC)."]}}